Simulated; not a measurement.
{"formula": "Ba2ZnAl7", "space_group": "P-4m2", "property": "plasma frequency and Fermi velocity", "method": {"name": "r²SCAN", "program": "The DFT code and BoltzTraP2 26.3.1", "known_error": "In our tests on 28 metals, its plasma frequencies missed the measured ones by 13% in the median and were mostly too high, most of all in the magnets Fe and FeSn, at 1.7 and 2.6 times the measured."}, "notes": ["BoltzTraP2 interpolated the bands from 1440 irreducible k-points. The sums over the Fermi surface are at 300 K, without spin–orbit coupling. The plasma frequency is Drude's, unscreened. All electrons are taken to have one mean free path λ, which isn't calculated. Correlations that make electrons heavier are left out."], "values": {"plasma_frequency_eV": 3.53, "rms_fermi_velocity_1e5_m_per_s": 6.56, "resistivity_times_mean_free_path_1e-16_ohm_m2": 28.6, "lowest_plasma_frequency_eV": 1.79, "highest_plasma_frequency_eV": 4.14, "resistivity_times_mean_free_path_along_best_axis_1e-16_ohm_m2": 21.8, "resistivity_times_mean_free_path_along_worst_axis_1e-16_ohm_m2": 76.0}, "structure": {"cell": {"a": 4.535, "c": 11.349}, "sites": [["Ba", "2g", 0, 0.5, 0.248], ["Zn", "1a", 0, 0, 0], ["Al", "1b", 0.5, 0.5, 0], ["Al", "1c", 0.5, 0.5, 0.5], ["Al", "1d", 0, 0, 0.5], ["Al", "2g", 0, 0.5, 0.6331], ["Al", "2g", 0, 0.5, 0.8732]], "relaxed_in": "r²SCAN", "starting_structure": "a calculated one from the Alexandria database"}, "ground_state": {"method": "r²SCAN", "program": "dft", "energy_above_hull_meV_per_atom": 10, "magnetic_order": "none"}, "notes_on_the_results": {"notes": ["The plasma frequency is 4.14 eV in the ab plane and 1.79 along c, with a root mean square of 3.53. On their own k-mesh, these sums have 0.26 states per eV and atom at the Fermi level.", "The resistivity times λ is 21.8 × 10⁻¹⁶ Ω m² in the ab plane and 76.0 along c, with a harmonic mean of 28.6."]}, "run_times": {"this_property": ["r²SCAN single point with band energies (10 atoms, 196 k-points, bands at 42 k-points): 14 s on 4 vCPUs (AMD EPYC).", "r²SCAN single point with band energies, 8 runs (10 atoms, 196 k-points): from 9 s (bands at 93 k-points) to 37 s (bands at 1,440 k-points) on 16 vCPUs (AMD EPYC), summing to 2.2 min.", "BoltzTraP2, band interpolation and Boltzmann transport, 5 runs (10 atoms, 6 bands): from 3 s (42 irreducible k-points) to 15 s (1,440 irreducible k-points) on 4 vCPUs (Intel Xeon), summing to 33 s.", "Together these used 39 vCPU-minutes."]}}